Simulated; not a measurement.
{"series": "Core levels after adsorption of oxidants on TiN(111), with a full layer of O in the places of the next N, and H on one O in three", "what_changes": "the oxidant", "about": "These values are gathered from the members' own records, and the series may have further members that aren't given here. A pair of members is compared in the methods that have both. The methods disagree on it if two put it in opposite orders, each by more than any stated margin, and it's otherwise too close to tell if one is within that margin. Signs are counted likewise. A percentage is null where the mean size is within the margin. Agreement between methods doesn't show that they're right.", "quantities": [{"quantity": "O 1s binding energy from the Fermi level, in eV", "methods_and_checks": ["Plane-wave PAW DFT in VASP 6.6.1, as the difference of total energies with and without a core hole, corrected on a surface for the hole's periodic images. Each functional takes the same structure, which r²SCAN+rVV10 in our DFT code relaxed, mostly from a learned potential's proposal. Each element's binding energies are tied to one measured line, so the functionals' agreement on their size shows little, and it's their changes between members that test them. The runs have a frozen core, and on our test molecules r²SCAN's 2p shifts of Al, Si, P and S were on average 6 to 7% larger than all-electron PySCF's, by up to 0.6 eV, and some metals' were off by as large a share or more. A small shift whose initial- and final-state parts nearly cancel can be off by a larger one. A member with unlike atoms of an element gives the sort that its note names. Unless the quantity names an element, that atom can be of another element from one member to the next, as the one that binds comes first. Outside metals each face has its own zero, its vacuum level, so a change of binding energy between faces includes that of their potentials, and spectra wouldn't show it as it stands. Members can differ in their site and coverage, and their own records have the known errors."], "members": [{"member": "O2", "note": "1s of O in O2, bonded to O, and to Ti of the surface; its sort is unchecked against measurements", "r²SCAN": 531.44, "RPBE": 531.35, "PBEsol": 531.47}, {"member": "O3", "note": "1s of O in O3, bonded to O, and to Ti of the surface; its sort is unchecked against measurements", "r²SCAN": 531.36, "RPBE": 531.23, "PBEsol": 531.37}], "agreement": {"margin": 0.1, "all methods": {"on_each_member's_sign": {"agree": 2, "disagree": 0}, "on_each_pair's_order": {"agree": 0, "disagree": 0, "too_close_to_tell": 1}}, "RPBE against r²SCAN": {"on_each_member's_sign": {"agree": 2, "disagree": 0}, "on_each_pair's_order": {"agree": 0, "disagree": 0, "too_close_to_tell": 1}, "mean_difference": -0.11, "mean_absolute_difference_as_percent_of_the_mean_size": 0.0, "mean_absolute_difference_in_changes_between_members_as_percent_of_their_mean_size": null}, "PBEsol against r²SCAN": {"on_each_member's_sign": {"agree": 2, "disagree": 0}, "on_each_pair's_order": {"agree": 0, "disagree": 0, "too_close_to_tell": 1}, "mean_difference": 0.02, "mean_absolute_difference_as_percent_of_the_mean_size": 0.0, "mean_absolute_difference_in_changes_between_members_as_percent_of_their_mean_size": null}}}, {"quantity": "shift from the substrate's own line, of a surface atom that the species has changed, in eV", "methods_and_checks": ["Plane-wave PAW DFT in VASP 6.6.1, as the difference of total energies with and without a core hole, corrected on a surface for the hole's periodic images. Each functional takes the same structure, which r²SCAN+rVV10 in our DFT code relaxed, mostly from a learned potential's proposal. Each element's binding energies are tied to one measured line, so the functionals' agreement on their size shows little, and it's their changes between members that test them. The runs have a frozen core, and on our test molecules r²SCAN's 2p shifts of Al, Si, P and S were on average 6 to 7% larger than all-electron PySCF's, by up to 0.6 eV, and some metals' were off by as large a share or more. A small shift whose initial- and final-state parts nearly cancel can be off by a larger one. A member with unlike atoms of an element gives the sort that its note names. Unless the quantity names an element, that atom can be of another element from one member to the next, as the one that binds comes first. Outside metals each face has its own zero, its vacuum level, so a change of binding energy between faces includes that of their potentials, and spectra wouldn't show it as it stands. Members can differ in their site and coverage, and their own records have the known errors."], "members": [{"member": "O2", "note": "2p3/2 of surface Ti bonded to 3 O, and to 2 O of the species; its sort is unchecked against measurements", "r²SCAN": 1.35, "RPBE": 1.17, "PBEsol": 1.1}, {"member": "O3", "note": "2p3/2 of surface Ti bonded to 3 O, and to 3 O of the species; its sort is unchecked against measurements", "r²SCAN": 1.46, "RPBE": 1.29, "PBEsol": 1.24}], "agreement": {"margin": 0.1, "all methods": {"on_each_member's_sign": {"agree": 2, "disagree": 0}, "on_each_pair's_order": {"agree": 1, "disagree": 0}}, "RPBE against r²SCAN": {"on_each_member's_sign": {"agree": 2, "disagree": 0}, "on_each_pair's_order": {"agree": 1, "disagree": 0}, "mean_difference": -0.175, "mean_absolute_difference_as_percent_of_the_mean_size": 12.5, "mean_absolute_difference_in_changes_between_members_as_percent_of_their_mean_size": 9.1}, "PBEsol against r²SCAN": {"on_each_member's_sign": {"agree": 2, "disagree": 0}, "on_each_pair's_order": {"agree": 1, "disagree": 0}, "mean_difference": -0.235, "mean_absolute_difference_as_percent_of_the_mean_size": 16.7, "mean_absolute_difference_in_changes_between_members_as_percent_of_their_mean_size": 27.3}}}]}